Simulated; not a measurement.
{"formula": "FrKTe5", "space_group": "Cm", "property": "spin–orbit splittings at the band edges", "method": {"name": "r²SCAN with spin–orbit coupling", "program": "dft", "known_error": "In our tests on 11 semiconductors with no atom heavier than tellurium, r²SCAN's split-off energies were typically 5% under the measured ones (in Carrier and Wei, arXiv:cond-mat/0403409), while its gaps are usually too narrow, and its spin splittings have had only one test against measurement (Sakano et al., arXiv:1205.3005)."}, "notes": ["The bands, and so the gap, were made self-consistent with spin–orbit coupling, with no atom moved.", "Coordinates of k are in the reciprocal axes of the conventional cell.", "The remaining notes are on the crystal's structure and ground state.", "Nearly all the compounds of Fr from which the hull is built are copies of like elements' compounds, so a missing competing phase is likelier than usual.", "Without spin–orbit coupling, a narrow gap in r²SCAN+rVV10 of a compound of Sb, Te, Hg or Tl can be too wide as well as too narrow."], "structure": {"cell": {"a": 11.958, "b": 9.246, "c": 5.754, "beta": 117.47}, "sites": [["Fr", "2a", 0, 0, 0], ["K", "2a", 0.3653, 0, 0.7165], ["Te", "2a", 0.6821, 0, 0.3607], ["Te", "4b", 0.0927, 0.2679, 0.6058], ["Te", "4b", 0.2773, 0.2587, 0.1272]], "relaxed_in": "r²SCAN+rVV10", "starting_structure": "a guess, made by putting other elements into another crystal's structure, with its cell estimated from like compounds, by learned potentials and a fit to DFT's volumes"}, "values": {"r²SCAN_gap_without_the_coupling_eV": 0.62, "r²SCAN_gap_with_the_coupling_eV": 0.52, "valence_top_at": "near k = (0.01, 0.01, 0)", "conduction_bottom_at": "near k = (1, 0.36, −0.5)", "valence_spin_splitting_meV": 1, "valence_spin_splitting_coefficient_α_eV_Å": 0.13, "conduction_spin_splitting_meV": 49}, "ground_state": {"method": "r²SCAN+rVV10", "program": "dft", "energy_above_hull_meV_per_atom": 19, "magnetic_order": "none"}, "notes_on_the_results": {"notes": ["Without the coupling, neither edge is a threefold level that lies clear of the other bands, so no split-off energy is given.", "Spins at the valence edge: the band's two branches lie within 1 meV of each other. Near Γ they part by 2αk, with a linear coefficient α of 0.13 eV Å along [0 1 0], under 0.05 along [1 0 −3], and next to nothing at right angles to both. The spins keep mostly to one axis, along [3 0 2]. Their component along it makes up 92% of their squared length, with each direction of k weighted by its splitting squared. Rashba's pattern makes up 66% of the spins' squared length, with the same weights.", "Spins at the conduction edge: the band's two branches lie 49 meV apart, with their spins along [2 0 1]. The edge is a valley away from the k-points at which time reversal makes them meet, so it has no linear coefficient. Of such points the band comes nearest to the edge at the zone-boundary point k = (1, 0, −0.5), 67 meV higher, near which its branches part by 2αk, with α of 0.20 eV Å along [0 1 0], 0.16 roughly along [2 0 3], and next to nothing at right angles to both."]}, "run_times": {"this_property": ["r²SCAN single point, 2 runs (7 atoms): 21 s (32 k-points) and 60 s (147 k-points) on 4 vCPUs (Intel Xeon).", "r²SCAN single point with band energies, 2 runs (7 atoms, 105 k-points): 42 s (bands at 105 k-points) and 48 s (bands at 163 k-points) on 16 vCPUs (Intel Xeon).", "r²SCAN single point with band energies, 2 runs (7 atoms, 105 k-points): 57 s (bands at 17 k-points) and 96 s (bands at 68 k-points) on 4 vCPUs (Intel Xeon).", "r²SCAN+SOC single point with band energies (7 atoms, 72 k-points, with a search for the band edges over many further k-points): 11 min on 16 vCPUs (Intel Xeon).", "Together these used 3.6 vCPU-hours."]}}